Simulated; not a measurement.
{"fragment": "SiCl2I", "formula": "SiCl2I", "face": "C54-TiSi₂(131)", "about": "Part of a network of reactions for the thermal atomic layer deposition of TiSi2 on itself. The slab was cut from the crystal at rev-vdW-DF2's lattice (a = 4.805, b = 8.267, c = 8.541 Å), and is 7.5 Å thick, with its lowest 50% of atoms held and Si and Ti outermost. In rev-vdW-DF2 its surface energy is 10% above that of the lowest face that was tried, (111), at chemical potentials midway between those of the film's equilibria with its two neighbouring solids. In rev-vdW-DF2's tests of this slab with Cl, CO and an adatom, a finer k-mesh than the energies' moved an energy of adsorption by up to 0.01 eV (0.8%), a wider cell (where the site was the same) by 0.008 eV (0.5%), and more held layers by 0.01 eV (0.7%), where the percentages are of those energies' mean size. By rev-vdW-DF2's static energies this ending would take up more Si even at the film's Si-poor limit, so a lone fragment here binds to a face that would probably be partly covered. The film is taken to be this form of the crystal, though it may grow in another, or be amorphous.", "method": "Plane-wave PAW DFT. rev-vdW-DF2 made the structures and vibrations, from starts that learned potentials proposed, and r²SCAN+rVV10, optB88-vdW and RPBE are single points on those structures. optB88-vdW is close kin to rev-vdW-DF2, so their agreement shows little, and RPBE has no dispersion, so it binds large fragments too weakly. A star marks what is adsorbed. Each fragment is alone in its cell on a clean face, where a film that grows is crowded and rough. Energies are electronic, with no zero-point energy unless they say so. The slab is Ti24Si48, with its lowest 36 atoms held, in a cell of 1.11 nm² by 25 Å, with a dipole correction. Its k-mesh is 2×2 shifted for structures and 3×3 shifted for energies, which are extrapolated from a Gaussian smearing of 0.2 eV. Each energy had a search for lower electronic states. rev-vdW-DF2's also tested for a magnet, and the other methods have spin only where it found one. Free molecules and solids were relaxed in rev-vdW-DF2 too, in cells and meshes of their own, and each method has one cutoff for them and the slab. Atoms count as bonded within 1.22 times the sum of their covalent radii plus 0.1 Å, and hollows of different stacking aren't told apart. Wavenumbers are with the slab held still, so by the reduced mass the stretch of a bond to one of its atoms is too low, by up to about half where that atom is much the lighter.", "search": "The learned potential PET-MAD relaxed 112 starts, which were made by docking it at random sites. It then tried 64 changes to the lowest. Another learned potential relaxed 144 more starts. DFT relaxed 5 of the proposed structures.", "known_errors": ["Against 9 binding energies of H, O and small molecules on Ru, Rh and Ir, derived from measurements, the mean absolute error was 0.33 eV (29% of the mean size) in rev-vdW-DF2, 0.49 (43%) in r²SCAN+rVV10, 0.33 (29%) in optB88-vdW and 0.29 (25%) in RPBE. In rev-vdW-DF2, all of them were too strong. RPBE's error is mostly that of NH₃ and two alkanes, which it binds too weakly or not at all. In rev-vdW-DF2, 7 differences between them of over 0.2 eV (0.61 on average) were 25% off, and 100% had the right sign. So rev-vdW-DF2 missed our pass mark (0.2 eV and 25%, with differences under 50% off and 85% right in sign). Trends between faces are barely tested. No measured case had a halogen, a precursor or a large ligand, or was on Mo or a compound.", "A random 75 early fragments were searched again, about three times as hard and from another seed. In rev-vdW-DF2 that found a state over 0.1 eV lower (3% of a mean formation energy) in 6 of them, by at most 0.8 eV. The larger ones among them had had about 50 to 65 starts on PET-MAD, where later ones have 112."], "first_starts_that_became_something_else_on_PET-MAD": {"SiCl2* + I*": 27, "SiCl* + Cl* + I*": 25, "SiClI* + Cl*": 9, "SiI* + 2 Cl*": 6, "others": 5}, "formation_energy_eV": {"reaction": "2 HCl(g) + SiH4(g) + HI(g) → SiCl2I* + 3.5 H2(g)", "rev-vdW-DF2": -4.74, "r²SCAN+rVV10": -4.74, "optB88-vdW": -4.8, "RPBE": -3.3, "range": "1.50 eV, 34% of their mean size (0.06 eV without RPBE)", "signs": "agree"}, "in_rev-vdW-DF2": {"bonded": "Si to 2 Ti; Cl to 1 Ti; I to 1 Ti", "bonds_to_the_slab_Å": {"Si2–Ti(s)": [2.53, 3.05], "Cl3–Ti(s)": [2.4], "I4–Ti(s)": [2.82]}, "own_bonds_Å": {"Cl1–Si2": 2.09, "Si2–Cl3": 2.38, "Si2–I4": 2.79}, "bader_charge_e": -0.78, "bader_charges_e": {"Cl1": -0.72, "Si2": 1.0, "Cl3": -0.65, "I4": -0.41}, "work_function_eV": {"clean": 4.38, "with_it": 4.85}, "d_band_centre_of_the_bonded_atoms_when_clean_eV": 1.04, "largest_move_of_a_slab_atom_Å": 0.12, "wavenumbers_cm-1": "40 51 58 86 89 102 118 168 174 204 285 491", "poses_and_their_eV_above_it_on_the_structures_mesh": [["Si to 2 Ti; Cl to 1 Ti; I to 1 Ti", 0.0], ["Cl to 1 Ti; Si to 2 Si and 2 Ti; I to 1 Ti", 0.17], ["Cl to 1 Ti (×2); Si to 2 Si and 2 Ti", 0.27], ["Cl to 1 Ti; Si to 1 Si; I to 1 Ti", 0.48]], "structure_Å": "Cl1 0.00 0.00 3.56; Si2 -0.92 0.64 1.80; Cl3 -1.04 2.93 2.41; I4 -3.58 0.40 2.60; Ti(s) -0.13 0.16 -0.56; Ti(s) -1.01 3.11 0.02; Ti(s) -4.64 -0.11 0.03"}, "run_times": ["a search for a fragment's poses with the learned potential PET-MAD (76 atoms): 333 s on 16 vCPUs (Intel Xeon).", "relaxations with a learned potential, and not DFT (76 atoms): 20 s on one shared H100.", "rev-vdW-DF2 relaxation of a slab, 6 runs (72 to 76 atoms): 31 to 127 s each on 16 vCPUs (AMD EPYC, Intel Xeon).", "rev-vdW-DF2 single point on a slab, with a search for lower electronic states, 3 runs (72 to 76 atoms): 14 to 344 s each on 16 vCPUs (AMD EPYC).", "r²SCAN+rVV10 single point on a slab, with a search for lower electronic states, 2 runs (72 to 76 atoms): 104 to 217 s each on 16 vCPUs (AMD EPYC, Intel Xeon).", "optB88-vdW single point on a slab, with a search for lower electronic states, 2 runs (72 to 76 atoms): 31 to 33 s each on 16 vCPUs (AMD EPYC).", "RPBE single point on a slab, with a search for lower electronic states, 2 runs (72 to 76 atoms): 40 to 49 s each on 16 vCPUs (Intel Xeon).", "rev-vdW-DF2 force constants of an adsorbate by finite differences in the DFT code (76 atoms): 1,664 s on 16 vCPUs (Intel Xeon)."]}